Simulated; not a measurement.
{"formula": "Y2O2Se", "space_group": "P-3m1", "property": "band gap", "method": {"name": "HSE06, without phonons or spin–orbit coupling, but for the values that name the coupling", "program": "dft", "known_error": "In our tests on 150 semiconductors to which it gave 1 to 4 eV, HSE06 missed the measured gap by 0.3 eV on average, and was up to about 1 eV too narrow in ionic ones."}, "notes": ["The change that spin–orbit coupling makes to the gap is from HSE06 made self-consistent with it.", "In our tests on 16 gaps under 4 eV, HSE06 with the coupling was 0.2 eV narrower than measured on average, and it can be 1 eV narrower in an ionic crystal."], "caution": "The crystal's structure or ground state is in some doubt; see the notes after the results.", "structure": {"cell": {"a": 3.833, "c": 6.804}, "sites": [["Y", "2d", "1/3", "2/3", 0.2912], ["O", "2d", "1/3", "2/3", 0.6254], ["Se", "1a", 0, 0, 0]], "relaxed_in": "r²SCAN", "starting_structure": "a calculated one from the Materials Project"}, "values": {"band_gap_eV": 3.18, "gap_type": "indirect", "valence_top_at": "A", "conduction_bottom_at": "K", "least_direct_gap_eV": 3.4, "least_direct_gap_at": "Γ", "band_gap_with_spin_orbit_eV": 3.04, "least_direct_gap_with_spin_orbit_eV": 3.26}, "ground_state": {"method": "r²SCAN", "program": "dft", "energy_above_hull_meV_per_atom": 0, "band_gap_eV": 2.56, "magnetic_order": "none"}, "notes_on_the_results": {"notes": ["The remaining notes are on the crystal's structure and ground state.", "Learned potentials relaxed some other structures of this formula and put them higher, and DFT didn't calculate them, so one may still be lower."]}, "run_times": {"this_property": ["HSE06 single point (5 atoms, 144 k-points): 8 s on 16 vCPUs (AMD EPYC).", "r²SCAN+SOC single point with band energies (5 atoms, 75 k-points, with a search for the band edges over many further k-points): 5 s on 16 vCPUs (AMD EPYC).", "HSE06+SOC single point (5 atoms, 144 k-points): 36 s on 16 vCPUs (AMD EPYC).", "Together these used 13 vCPU-minutes."]}}